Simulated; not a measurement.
{"formula": "SrSnTeSe", "space_group": "Pmm2", "property": "relaxed structure and formation energy", "method": {"name": "r²SCAN+rVV10", "program": "dft"}, "notes": ["A learned potential took the relaxation's first steps, and DFT finished it. No distortion of lower symmetry was looked for, except any that an order of spins or orbitals brings, so the crystal may be unstable against one.", "The values with spin–orbit coupling rest on a further run, with no atom moved. All the others leave it out.", "The hull is built from a list of measured and predicted phases of these elements, in the same method. Most of those were relaxed by a learned potential and then loosely by DFT, which in a few left the potential's cell as it was.", "Our list of phases has no other structure of this formula, so none was compared.", "Without spin–orbit coupling, a narrow gap in r²SCAN+rVV10 of a compound of Sb, Te, Hg or Tl can be too wide as well as too narrow.", "With spin–orbit coupling a gap in r²SCAN+rVV10 is usually too narrow, so it needn't be nearer the real one than the gap without."], "caution": "Some of these results are doubtful; see the notes after them.", "values": {"formation_energy_eV_per_atom": -1.224, "energy_above_hull_meV_per_atom": 112, "cohesive_energy_eV_per_atom": 3.88, "band_gap_eV": 0.52, "gap_is_direct": false, "least_direct_gap_eV": 0.72, "density_g_per_cm3": 5.19, "volume_Å3_per_atom": 33.01, "magnetic_order": "none", "formation_energy_with_spin_orbit_eV_per_atom": -1.215, "band_gap_with_spin_orbit_eV": 0.4, "least_direct_gap_with_spin_orbit_eV": 0.54, "dimensions_of_bonding": 3, "is_polar": true, "nearest_neighbours_Å": {"Sn–Se": 2.85, "Sr–Se": 3.16, "Sn–Te": 3.17}, "neighbours": {"Sr": "2 Se at 3.16 Å and 4 Te (2 at 3.23 and 2 at 3.25 Å) [SrSe₂Te₄ octahedron, angles 86 to 93°]", "Sn": "2 Se at 2.85 Å (102° apart) and 2 Te at 3.17 Å [SnSe₂Te₂, with angles of 94, 102 and 169°]", "Te": "2 Sn at 3.17 Å and 4 Sr (2 at 3.23 and 2 at 3.25 Å)", "Se": "2 Sn at 2.85 Å (102° apart) and 2 Sr at 3.16 Å"}, "lowest_mixture_of_other_formulas": [{"formula": "SrSe", "space_group": "Fm-3m", "share_of_atoms": 0.5, "formation_energy_eV_per_atom": -2.388, "structure_is_from": "the Materials Project"}, {"formula": "SnTe", "space_group": "Fm-3m", "share_of_atoms": 0.5, "formation_energy_eV_per_atom": -0.283, "structure_is_from": "the Materials Project"}], "energy_above_that_mixture_meV_per_atom": 112}, "structure": {"cell": {"a": 4.448, "b": 6.304, "c": 4.709}, "sites": [["Sr", "1a", 0, 0, 0], ["Sn", "1d", 0.5, 0.5, 0.4305], ["Te", "1c", 0.5, 0, 0.4968], ["Se", "1b", 0, 0.5, 0.0512]], "relaxed_in": "r²SCAN+rVV10", "before_relaxation": {"source": "a calculated one from the Alexandria database", "space_group": "Pmm2", "cell": {"a": 4.504, "b": 6.348, "c": 4.753}, "sites": [["Sr", "1a", 0, 0, 0], ["Sn", "1d", 0.5, 0.5, 0.4283], ["Te", "1c", 0.5, 0, 0.496], ["Se", "1b", 0, 0.5, 0.0486]]}}, "notes_on_the_results": {"notes": ["With a gap as narrow as this crystal's, r²SCAN+rVV10 can put the wrong valley lowest, as it does in Ge.", "Through its 4 Te and 2 Se, Sr shares edges with 4 Sr and 4 Sn, and corners with 6 Sr (Sr–Se/Te–Sr 171 to 180°) and 4 Sn. Through its 2 Te and 2 Se, Sn shares edges with 4 Sr, and corners with 4 Sr and 4 Sn (Sn–Se/Te–Sn 102 to 169°).", "The formation energy is relative to fcc Sr (ferromagnetic in r²SCAN+rVV10, unlike the real metal; the moments lower that metal by about 8 meV per Sr atom), grey Sn, trigonal Te and trigonal Se.", "No moments survive from a start with parallel spins.", "The band gap is indirect, from the zone-boundary point k = (0.5, 0.5, 0) to a point near k = (0, 0.4, 0.5). The least direct gap lies at a point near k = (0.07, 0.5, 0.5). Here k is in the reciprocal axes of the conventional cell."], "on_the_method": {"known_error": "On compounds with a large volume per atom in our tests, it missed measured formation enthalpies by 0.06 eV per atom and volumes by 1.7% on average. Its competing phases and elements may have used any of our builds. Put on one zero, their energies agreed within 0.13 meV per atom in nine of ten, but about one magnetic run in fifty ended in another state."}}, "run_times": {"relaxation_and_ground_state": ["The learned potential PET-MAD, first guess at the structure, which DFT may not use (4 atoms): 15 s on 4 vCPUs (AMD EPYC).", "r²SCAN+rVV10 single point, 3 runs (4 atoms): from 7 s (96 k-points) to 10 s (280 k-points) on 4 vCPUs (AMD EPYC), summing to 26 s.", "r²SCAN+rVV10 relaxation, 2 runs (4 atoms): 17 s (72 k-points, 7 steps) and 25 s (280 k-points, 6 steps) on 4 vCPUs (AMD EPYC).", "r²SCAN+rVV10 single point with band energies, 5 runs (4 atoms, 180 k-points): from 10 s (bands at 13 k-points) to 15 s (bands at 58 k-points) on 4 vCPUs (AMD EPYC), summing to 59 s.", "r²SCAN+rVV10+SOC single point with band energies (4 atoms, 96 k-points, bands at 14 k-points): 17 s on 4 vCPUs (AMD EPYC).", "r²SCAN+rVV10+SOC single point with band energies (4 atoms, 96 k-points, with a search for the band edges over many further k-points): 9 s on 16 vCPUs (AMD EPYC).", "Together these used 13 vCPU-minutes."]}}